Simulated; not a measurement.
{"formula": "Be3(AsO4)2·2H2O", "space_group": "C2/c", "property": "relaxed structure and formation energy", "method": {"name": "r²SCAN", "program": "dft", "known_error": "On oxides and halides in our tests, it missed measured formation enthalpies by 0.07 eV per atom and volumes by 1% on average. Its competing phases and elements may have used any of our builds. Put on one zero, their energies agreed within 0.13 meV per atom in nine of ten, but about one magnetic run in fifty ended in another state."}, "notes": ["The hull is built from a list of measured and predicted phases of these elements, in the same method. Most of those were relaxed by a learned potential and then loosely by DFT, which in a few left the potential's cell as it was.", "The formation energy leaves out zero-point energy, which matters with so much hydrogen.", "A label such as Be1 counts that element's sites, in the structure's order.", "Our list of phases has no other structure of this formula, so none was compared.", "The gap in r²SCAN is typically 20 to 30% too narrow, by our tests."], "structure": {"cell": {"a": 16.351, "b": 4.655, "c": 9.877, "beta": 93.78}, "sites": [["Be", "4e", 0, 0.1916, 0.25], ["Be", "8f", 0.2472, 0.0543, 0.1611], ["H", "8f", 0.0647, 0.3983, 0.6909], ["H", "8f", 0.0935, 0.3316, 0.1052], ["As", "8f", 0.1545, 0.0522, 0.4018], ["O", "8f", 0.0479, 0.418, 0.1519], ["O", "8f", 0.0609, 0.0224, 0.8337], ["O", "8f", 0.1645, 0.0751, 0.0606], ["O", "8f", 0.1764, 0.4024, 0.3995], ["O", "8f", 0.2244, 0.1108, 0.8021]], "relaxed_in": "r²SCAN", "before_relaxation": {"source": "a measured one from the Crystallography Open Database", "space_group": "C2/c", "cell": {"a": 16.279, "b": 4.653, "c": 9.854, "beta": 93.68}, "sites": [["Be", "4e", 0, 0.1963, 0.25], ["Be", "8f", 0.2474, 0.056, 0.1603], ["H", "8f", 0.052, 0.42, 0.679], ["H", "8f", 0.08, 0.348, 0.109], ["As", "8f", 0.1546, 0.0526, 0.4019], ["O", "8f", 0.0473, 0.4232, 0.1508], ["O", "8f", 0.0601, 0.0164, 0.8355], ["O", "8f", 0.1647, 0.0775, 0.0597], ["O", "8f", 0.1763, 0.4018, 0.4007], ["O", "8f", 0.2238, 0.1105, 0.8018]]}}, "values": {"formation_energy_eV_per_atom": -1.78, "energy_above_hull_meV_per_atom": 0, "cohesive_energy_eV_per_atom": 4.67, "band_gap_eV": 5.17, "gap_is_direct": true, "least_direct_gap_eV": 5.17, "density_g_per_cm3": 3.02, "volume_Å3_per_atom": 9.87, "magnetic_order": "none", "dimensions_of_bonding": 3, "is_polar": false, "nearest_neighbours_Å": {"H–O": 0.97, "Be–O": 1.59, "As–O": 1.67}, "neighbours": {"Be1 and Be2": "4 O at 1.59 to 1.66 Å [BeO₄ tetrahedron, angles 101 to 116°]", "H1": "1 O at 0.97 Å, facing 1 O at 2.25 Å (O–H···O 156°)", "H2": "1 O at 0.99 Å, facing 1 O at 1.74 Å (O–H···O 159°)", "As": "4 O (2 at 1.67, 1 at 1.68 and 1 at 1.73 Å) [AsO₄ tetrahedron, angles 106 to 113°]", "O1": "2 H at 0.97 and 0.99 Å (110° apart) and 1 Be at 1.66 Å", "O2, O3 and O4": "1 Be at 1.59 to 1.63 Å and 1 As at 1.67 to 1.68 Å", "O5": "2 Be at 1.66 Å and 1 As at 1.73 Å"}, "shortest_distances_of_other_pairs_Å": {"Be–Be": 2.91}, "lowest_mixture_of_other_formulas": [{"formula": "Be2(AsO4)(OH)·2H2O", "space_group": "P2_1/c", "share_of_atoms": 0.568, "formation_energy_eV_per_atom": -1.655, "structure_is_from": "the Materials Project"}, {"formula": "Be3(AsO4)2", "space_group": "C2/c", "share_of_atoms": 0.356, "formation_energy_eV_per_atom": -2.086, "structure_is_by_analogy": true}, {"formula": "H5As3O10", "space_group": "P-1", "share_of_atoms": 0.076, "formation_energy_eV_per_atom": -1.16, "structure_is_from": "the Materials Project"}], "energy_above_that_mixture_meV_per_atom": -9}, "measured": ["Measured at 120 K: a = 16.279 Å, b = 4.653 Å, c = 9.854 Å and β = 93.68° (Littlefield and Weller, Chemical Communications, 2011; COD 7106242). The relaxed volume is 0.7% larger. In the measured cell, the relaxed fractional coordinates put every atom but H within 0.04 Å of its measured place, and every H within 0.26 Å. A measured place of H is often rough, above all where it was found with X-rays, which hardly see H and put it too near the atom that it is bonded to.", "Measured: volume 9.80 Å³/atom (120 K, diffraction)."], "notes_on_the_results": {"notes": ["DFT reaches this structure both by itself and after a learned potential has taken the relaxation's first steps. No distortion of lower symmetry was looked for, except any that an order of spins or orbitals brings, so the crystal may be unstable against one.", "Through its 4 O, Be1 shares corners with 2 As. Through its 4 O, Be2 shares corners with 2 Be (Be–O–Be 123°) and 4 As. Through its 4 O, As shares corners with 5 Be.", "The formation energy is relative to hcp Be, H₂ molecules, black As (not its usual form) and O₂ molecules.", "The relaxed crystal is itself among the listed phases, one from the Materials Project, and the Materials Project or the COD lists a sample in its space group.", "No moments survive from a start with parallel spins.", "The band gap is direct, at Γ."]}, "run_times": {"relaxation_and_ground_state": ["The learned potential PET-MAD, first guess at the structure, which DFT may not use (38 atoms): 17 s on 4 vCPUs (AMD EPYC).", "r²SCAN single point, 3 runs (38 atoms): from 11 s (30 k-points, spin-polarised) to 18 s (108 k-points) on 16 vCPUs (AMD EPYC), summing to 41 s.", "r²SCAN relaxation, 2 runs (38 atoms): 11 s (30 k-points, 6 steps) and 12 s (25 k-points, 8 steps) on 16 vCPUs (AMD EPYC).", "r²SCAN single point with band energies, 2 runs (38 atoms, 30 k-points): 6 s (bands at 5 k-points) and 13 s (bands at 62 k-points) on 16 vCPUs (AMD EPYC).", "Together these used 23 vCPU-minutes."]}}